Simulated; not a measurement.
{"formula": "SrTe3O8", "space_group": "P4_2/m", "property": "effective masses", "method": {"name": "r²SCAN without spin–orbit coupling or phonons, as the bare bands' conductivity masses, averaged over each edge's carriers at 300 K", "program": "The DFT code and BoltzTraP2 26.3.1", "known_error": "In our tests against HSE06 with spin–orbit coupling, r²SCAN's mean masses were 8% off for the electrons of 12 semiconductors and 13% off for the holes of nine, which were mostly too light."}, "notes": ["A carrier's mass is the harmonic mean over directions.", "The distance to the next band is the least at one k-point, among the states within 0.1 eV of the edge.", "Spin–orbit coupling on its heavy atoms can change the masses markedly.", "The remaining notes are on the crystal's structure and ground state.", "The gap in r²SCAN is typically 20 to 30% too narrow, by our tests."], "structure": {"cell": {"a": 6.87, "c": 6.776}, "sites": [["Sr", "2e", 0, 0, 0.25], ["Te", "2c", 0, 0.5, 0], ["Te", "4j", 0.436, 0.2169, 0], ["O", "4j", 0.119, 0.2453, 0], ["O", "4j", 0.3231, 0.9541, 0], ["O", "8k", 0.1852, 0.5901, 0.1947]], "relaxed_in": "r²SCAN", "starting_structure": "a measured one from the Crystallography Open Database"}, "values": {"electron_mass_mₑ": 0.66, "electron_masses_by_direction_mₑ": {"in the ab plane": 1.5, "along c": 0.31}, "electron_density_of_states_mass_mₑ": 1.4, "effective_density_of_conduction_states_at_300_K_per_cm3": 4.2e+19, "conduction_bottom_at": "R", "distance_to_the_next_conduction_band_eV": 0.06, "hole_mass_mₑ": 1.1, "hole_masses_by_direction_mₑ": {"in the ab plane": 4.2, "along c": 0.43}, "hole_density_of_states_mass_mₑ": 3.1, "effective_density_of_valence_states_at_300_K_per_cm3": 1.4e+20, "valence_top_at": "Z", "distance_to_the_next_valence_band_eV": 0.0}, "ground_state": {"method": "r²SCAN", "program": "dft", "energy_above_hull_meV_per_atom": 0, "magnetic_order": "none"}, "notes_on_the_results": {"notes": ["Two bands meet at the valence top."]}, "run_times": {"this_property": ["r²SCAN single point with band energies, 6 runs (24 atoms, 36 k-points): from 8 s (bands at 33 k-points) to 27 s (bands at 320 k-points) on 16 vCPUs (AMD EPYC), summing to 2.0 min.", "BoltzTraP2, band interpolation and Boltzmann transport (24 atoms, 6 bands, 668 irreducible k-points): 15 s on 4 vCPUs (Intel Xeon).", "Together these used 33 vCPU-minutes."]}}